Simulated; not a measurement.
{"formula": "Fr2VAs2", "space_group": "Ibam", "property": "band gap", "method": {"name": "HSE06, without phonons or spin–orbit coupling, but for the values that name the coupling", "program": "dft", "known_error": "In our tests on 44 magnetic insulators of 3d metals, HSE06 missed the measured gap, mostly an edge of absorption, by 0.7 eV on average, and was usually too wide."}, "notes": ["Whether the gap is direct is judged in the zone of the magnetic cell, which is twice as large as the crystal's primitive cell and folds its bands.", "HSE06 can open a false gap in a magnetic chalcogenide, pnictide or intermetallic compound of V, Cr, Fe, Co or Ni that is really a metal, or make a real gap far too wide: in one of our tests three times the measured one.", "That is with the moments along c, and is only an estimate, since a magnet's band edges may be other states in the two methods.", "The remaining notes are on the crystal's structure and ground state.", "Nearly all the compounds of Fr from which the hull is built are copies of like elements' compounds, so a missing competing phase is likelier than usual.", "r²SCAN+rVV10 can choose the wrong magnetic order, or give one to a crystal that really has none."], "caution": "The crystal's structure or ground state is in some doubt; see the notes after the results.", "structure": {"cell": {"a": 7.853, "b": 14.708, "c": 6.371}, "sites": [["Fr", "8j", 0.155, 0.344, 0], ["V", "4a", 0, 0, 0.25], ["As", "8j", 0.1639, 0.0879, 0]], "relaxed_in": "r²SCAN+rVV10", "starting_structure": "a guess, made by putting other elements into another crystal's structure, with its cell estimated from like compounds, by learned potentials and a fit to DFT's volumes"}, "values": {"band_gap_eV": 0.87, "gap_type": "direct", "least_direct_gap_eV": 0.87, "band_gap_with_spin_orbit_eV": 0.9}, "ground_state": {"method": "r²SCAN+rVV10", "program": "dft", "energy_above_hull_meV_per_atom": 0, "band_gap_eV": 0.16, "band_gap_with_spin_orbit_eV": 0.19, "magnetic_order": "antiferromagnetic", "kind_of_order_is_decided_in_this_method": false}, "notes_on_the_results": {"notes": ["The gap with spin–orbit coupling is HSE06's, plus the 0.03 eV that the coupling adds to the gap in r²SCAN+rVV10 on this structure.", "The coupling changes the ground state's gap by at most a third, and on average narrows its direct gaps by under a third of the least one, so the bands are taken not to be inverted by it.", "The remaining notes are on the crystal's structure and ground state.", "The magnetic order is undecided, since the lowest states are too close to rank with confidence.", "The ground state's band edges weren't searched for again with spin–orbit coupling, so its gap with that may be too wide.", "Calculated moments can open a gap as narrow as this crystal's in one that is really a metal, as r²SCAN's do in TaSe₂, though a real gap may also be wider."]}, "run_times": {"this_property": ["HSE06 single point with band energies, 2 runs (20 atoms, 9 k-points, spin-polarised): 53 s (bands at 2 k-points) and 2.3 min (bands at 5 k-points) on 32 vCPUs (Intel Xeon).", "HSE06 single point (20 atoms, 9 k-points, spin-polarised): 79 s on 32 vCPUs (Intel Xeon).", "Together these used 2.4 vCPU-hours."]}}